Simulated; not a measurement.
{"formula": "La3NiAl4", "space_group": "Pmmn", "property": "plasma frequency and Fermi velocity", "method": {"name": "r²SCAN", "program": "The DFT code and BoltzTraP2 26.3.1", "known_error": "In our tests on 28 metals, its plasma frequencies missed the measured ones by 13% in the median and were mostly too high, most of all in the magnets Fe and FeSn, at 1.7 and 2.6 times the measured."}, "notes": ["BoltzTraP2 interpolated the bands from 660 irreducible k-points. The sums over the Fermi surface are at 300 K, without spin–orbit coupling. The plasma frequency is Drude's, unscreened. All electrons are taken to have one mean free path λ, which isn't calculated. Correlations that make electrons heavier are left out."], "structure": {"origin_choice": 2, "cell": {"a": 5.768, "b": 11.042, "c": 6.143}, "sites": [["La", "2a", 0.25, 0.25, 0.0345], ["La", "4e", 0.25, 0.5148, 0.6989], ["Ni", "2b", 0.25, 0.75, 0.816], ["Al", "4e", 0.25, 0.626, 0.1763], ["Al", "4f", 0.0059, 0.25, 0.522]], "relaxed_in": "r²SCAN", "starting_structure": "a calculated one from the Alexandria database"}, "values": {"plasma_frequency_eV": 2.52, "rms_fermi_velocity_1e5_m_per_s": 2.99, "resistivity_times_mean_free_path_1e-16_ohm_m2": 25.5, "lowest_plasma_frequency_eV": 2.26, "highest_plasma_frequency_eV": 2.91, "resistivity_times_mean_free_path_along_best_axis_1e-16_ohm_m2": 20.9, "resistivity_times_mean_free_path_along_worst_axis_1e-16_ohm_m2": 29.1}, "ground_state": {"method": "r²SCAN", "program": "dft", "energy_above_hull_meV_per_atom": 86, "magnetic_order": "none"}, "notes_on_the_results": {"notes": ["The plasma frequency is 2.91 eV along a, 2.34 along b and 2.26 along c, with a root mean square of 2.52. On their own k-mesh, these sums have 0.66 states per eV and atom at the Fermi level.", "The resistivity times λ is 20.9 × 10⁻¹⁶ Ω m² along a, 28.2 along c and 29.1 along b, with a harmonic mean of 25.5."]}, "run_times": {"this_property": ["r²SCAN single point with band energies, 7 runs (16 atoms, 120 k-points): from 27 s (bands at 105 k-points) to 55 s (bands at 252 k-points) on 16 vCPUs, summing to 4.8 min.", "BoltzTraP2, band interpolation and Boltzmann transport, 4 runs (16 atoms): from 2 s (8 bands, 42 irreducible k-points) to 4 s (9 bands, 660 irreducible k-points) on 4 vCPUs (AMD EPYC), summing to 11 s.", "Together these used 77 vCPU-minutes."]}}